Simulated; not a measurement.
{"formula": "YbNi2", "space_group": "Fd-3m", "property": "orbital make-up of the electronic states", "method": {"name": "r²SCAN, with Löwdin's projections of the states", "program": "our DFT code", "known_error": "In our tests on 61 crystals, our DFT code and VASP agreed within 0.05 eV on a centre and 1 point on a share nine times in ten, but another choice of orbitals often changes a share by 10 to 60% of itself, and typically moves a centre by 0.1 eV, or by 0.3 for an early metal's d and 0.7 for a metal's p."}, "notes": ["Our DFT code projects the states on free atoms' orbitals, made orthogonal by Löwdin's method, and our own script averages over energy, so counts and shares are approximate.", "A shell's centre is the mean energy of the middle 80% of its filled states, over all its element's atoms, and its marks are the means around their 10% and 90% points. Its count includes its share of the bonds, so a formally empty shell has one too.", "Energies are from the Fermi level, and states are counted down to −12 eV, or −17 for Yb 5d. A shell may have gaps between its marks, so its centre is a mean and needn't be a level. Weight in a distant band can pull a mark far out, and the centre too.", "Densities of states are of both spins, and are converged to about 5%, except beside narrow peaks and in dips. Those at the Fermi level are averaged over about 0.1 eV, so beside a steep edge they take in its tail.", "The rest of the states lies in shells that aren't named, such as most elements' outer s, or in no orbital, as between the atoms. Most metals' empty p shells aren't projected on, so their neighbours' counts and shares take in part of that weight.", "The d shell of Yb is wide enough to take in part of the neighbours' states, so its weight in the filled states and at the Fermi level can be too high.", "These states are calculated without spin–orbit coupling, which would split Yb 4f.", "The remaining notes are on the crystal's structure and ground state.", "r²SCAN binds trivalent Yb too weakly, by about 0.6 eV for each Yb atom beyond its usual error, and divalent YbCl₂ by 0.4, in our tests against measurement. It also puts Yb's filled 4f levels too high, which narrows the gap of a compound of divalent Yb or closes it."], "caution": "The crystal's structure or ground state is in some doubt; see the notes after the results.", "values": {"filled_shells": {"Yb 5d": {"electrons_per_atom": 2.2, "centre_eV": -2.75, "lower_mark_eV": -4.9, "upper_mark_eV": -0.7}, "Yb 4f": {"electrons_per_atom": 13.7, "centre_eV": -0.38, "lower_mark_eV": -0.7, "upper_mark_eV": -0.1}, "Ni 3d": {"electrons_per_atom": 8.8, "centre_eV": -1.81, "lower_mark_eV": -3.1, "upper_mark_eV": -0.6}}, "states_at_the_fermi_level_per_eV_per_atom": 1.66, "mean_states_per_eV_per_atom_in_ranges_from_the_fermi_level": {"−1.5 to 0 eV": 4.69, "−0.3 to 0 eV": 6.12, "0 to 0.3 eV": 0.86, "0 to 1.5 eV": 0.53}, "shares_at_the_fermi_level_percent": {"Yb 4f": 62, "Ni 3d": 29, "Yb 5d": 5, "the rest": 4}, "states_at_the_fermi_level_per_eV_per_atom_of_its_element": {"Yb 5d": 0.27, "Yb 4f": 3.06, "Ni 3d": 0.71}}, "structure": {"origin_choice": 2, "cell": {"a": 7.051}, "sites": [["Yb", "8a", 0.125, 0.125, 0.125], ["Ni", "16d", 0.5, 0.5, 0.5]], "relaxed_in": "r²SCAN", "starting_structure": "a measured one from the Crystallography Open Database"}, "ground_state": {"method": "r²SCAN", "program": "our DFT code", "energy_above_hull_meV_per_atom": 0, "magnetic_order": "ferromagnetic"}, "notes_on_the_results": {"notes": ["Within 1.5 eV of the Fermi level the density of states, per eV and atom and averaged over about 0.1 eV, is highest (11.21) at −0.45 eV. It stays above half of that from −0.62 to −0.12 eV. Within 1.5 eV of the Fermi level it is lowest (0.35) at +0.50 eV.", "The remaining notes are on the crystal's structure and ground state.", "Learned potentials relaxed some other structures of this formula and put them higher, and DFT didn't calculate them, so one may still be lower.", "DFT often gives a metal weak moments that the real one lacks, so this one's may not be real.", "Spin–orbit coupling takes the ground state's density of states at the Fermi level from 1.66 to 2.73 per eV per atom. So large a change may come from a sharp peak, and is then unreliable."]}, "run_times": {"this_property": ["Our DFT code, r²SCAN single point with density of states (6 atoms, 9×9×9 k-mesh, 16×16×16 k-mesh for the density of states, spin-polarised): 75 s on 4 vCPUs (AMD EPYC)."]}}